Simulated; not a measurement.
{"formula": "Y2Pt6CuB", "space_group": "R-3m", "property": "plasma frequency and Fermi velocity", "method": {"name": "r²SCAN", "program": "The DFT code and BoltzTraP2 26.3.1", "known_error": "In our tests on 28 metals, its plasma frequencies missed the measured ones by 13% in the median and were mostly too high, most of all in the magnets Fe and FeSn, at 1.7 and 2.6 times the measured."}, "notes": ["BoltzTraP2 interpolated the bands from 396 irreducible k-points. The sums over the Fermi surface are at 300 K, without spin–orbit coupling. The plasma frequency is Drude's, unscreened. All electrons are taken to have one mean free path λ, which isn't calculated. Correlations that make electrons heavier are left out."], "values": {"plasma_frequency_eV": 3.65, "rms_fermi_velocity_1e5_m_per_s": 4.85, "resistivity_times_mean_free_path_1e-16_ohm_m2": 18.7, "lowest_plasma_frequency_eV": 3.1, "highest_plasma_frequency_eV": 3.89, "resistivity_times_mean_free_path_along_best_axis_1e-16_ohm_m2": 16.1, "resistivity_times_mean_free_path_along_worst_axis_1e-16_ohm_m2": 27.8}, "structure": {"cell": {"a": 5.518, "c": 19.79}, "sites": [["Y", "6c", 0, 0, 0.2928], ["Pt", "18h", 0.163, 0.837, 0.0998], ["Cu", "3a", 0, 0, 0], ["B", "3b", 0, 0, 0.5]], "relaxed_in": "r²SCAN", "starting_structure": "a calculated one from the Alexandria database"}, "ground_state": {"method": "r²SCAN", "program": "dft", "energy_above_hull_meV_per_atom": 72, "magnetic_order": "none"}, "notes_on_the_results": {"notes": ["The plasma frequency is 3.89 eV in the ab plane and 3.10 along c, with a root mean square of 3.65. On their own k-mesh, these sums have 0.38 states per eV and atom at the Fermi level.", "The resistivity times λ is 16.1 × 10⁻¹⁶ Ω m² in the ab plane and 27.8 along c, with a harmonic mean of 18.7."]}, "run_times": {"this_property": ["r²SCAN single point with band energies (10 atoms, 245 k-points, bands at 58 k-points): 16 s on 4 vCPUs (AMD EPYC).", "r²SCAN single point with band energies, 4 runs (10 atoms, 245 k-points): from 9 s (bands at 144 k-points) to 25 s (bands at 320 k-points) on 16 vCPUs, summing to 66 s.", "BoltzTraP2, band interpolation and Boltzmann transport, 3 runs (10 atoms, 6 bands): from 4 s (58 irreducible k-points) to 7 s (396 irreducible k-points) on 4 vCPUs (Intel Xeon), summing to 18 s.", "Together these used 20 vCPU-minutes."]}}